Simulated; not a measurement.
{"formula": "Sr2LaMg2In2", "space_group": "R-3m", "property": "magnetic ground state among collinear orders", "method": {"name": "r²SCAN", "program": "dft", "known_error": "On metals with no moment on V to Ni or in an f shell in our tests, it told rightly whether a magnet has a net moment or is an antiferromagnet in 4 of 7, gave moments to 7 of 18 that have no magnetic order, and made weak magnets' moments several times too large. Its competing phases and elements may have used any of our builds. Put on one zero, their energies agreed within 0.13 meV per atom in nine of ten, but about one magnetic run in fifty ended in another state."}, "notes": ["The moments are spins alone, and a site's is that within a sphere whose radius is about 0.4 of its atom's shortest bond.", "r²SCAN can give a metal moments that are too large, or that the real one lacks, and can choose the wrong order."], "caution": "Some of these results are doubtful; see the notes after them.", "structure": {"cell": {"a": 5.049, "c": 33.555}, "sites": [["Sr", "6c", 0, 0, 0.1178], ["La", "3a", 0, 0, 0], ["Mg", "6c", 0, 0, 0.3831], ["In", "6c", 0, 0, 0.2776]], "relaxed_in": "r²SCAN", "starting_structure": "a calculated one from the Alexandria database"}, "values": {"magnetic_order": "ferromagnetic", "kind_of_order_is_decided_in_this_method": false, "net_moment_μB_per_formula_unit": 0.51, "magnetisation_T": 0.024, "site_moments_μB": {"Sr": 0.03}, "spin_polarisation_at_fermi_level_percent": -21, "list_of_orders": [{"order": "parallel spins", "energy_meV_per_magnetic_atom": 0}, {"order": "no moments", "energy_meV_per_magnetic_atom": 53}]}, "ground_state": {"method": "r²SCAN", "program": "dft", "energy_above_hull_meV_per_atom": 49}, "notes_on_the_results": {"notes": ["By their coarse meshes of k-points, the list's energies can be several meV off.", "The polarisation is averaged over about 0.1 eV, and is negative since it favours the minority spin.", "The magnetic order is undecided, since no order with opposed spins was tried. The values are for parallel spins.", "This is the lowest state found from two collinear starts. The list's distances and energies, per La, are from rougher runs with fewer k-points, on the structure relaxed from parallel spins. With the two compared states relaxed and with the full k-points, the best other state lies 44 meV per La higher. Most of the moment lies outside the spheres of the atoms that count as magnetic, so these energies aren't couplings between those atoms' spins."]}}